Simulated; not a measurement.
{"formula": "Rb3SrZn2F9", "space_group": "P-3m1", "property": "effective masses", "method": {"name": "r²SCAN without spin–orbit coupling or phonons, as the bare bands' conductivity masses, averaged over each edge's carriers at 300 K", "program": "The DFT code and BoltzTraP2 26.3.1", "known_error": "In our tests against HSE06 with spin–orbit coupling, r²SCAN's mean masses were 8% off for the electrons of 12 semiconductors and 13% off for the holes of nine, which were mostly too light."}, "notes": ["A carrier's mass is the harmonic mean over directions.", "The distance to the next band is the least at one k-point, among the states within 0.1 eV of the edge.", "The remaining notes are on the crystal's structure and ground state.", "The gap of a halide in r²SCAN is typically 25 to 35% too narrow, by our tests."], "values": {"electron_mass_mₑ": 0.5, "electron_masses_by_direction_mₑ": {"in the ab plane": 0.49, "along c": 0.54}, "electron_density_of_states_mass_mₑ": 0.5, "effective_density_of_conduction_states_at_300_K_per_cm3": 8.8e+18, "conduction_bottom_at": "Γ", "distance_to_the_next_conduction_band_eV": 2.66, "hole_mass_mₑ": 2.5, "hole_masses_by_direction_mₑ": {"in the ab plane": 2.5, "along c": 2.6}, "hole_density_of_states_mass_mₑ": 12, "effective_density_of_valence_states_at_300_K_per_cm3": 1.1e+21, "valence_top_at": "L", "distance_to_the_next_valence_band_eV": 0.0}, "structure": {"cell": {"a": 6.035, "c": 7.551}, "sites": [["Rb", "1a", 0, 0, 0], ["Rb", "2d", "1/3", "2/3", 0.3135], ["Sr", "1b", 0, 0, 0.5], ["Zn", "2d", "1/3", "2/3", 0.8481], ["F", "3e", 0.5, 0, 0], ["F", "6i", 0.178, 0.822, 0.6909]], "relaxed_in": "r²SCAN", "starting_structure": "a calculated one from the Alexandria database"}, "ground_state": {"method": "r²SCAN", "program": "dft", "energy_above_hull_meV_per_atom": 32, "magnetic_order": "none"}, "notes_on_the_results": {"notes": ["The valence band comes within 0.02 eV of its top at Γ too."]}, "run_times": {"this_property": ["r²SCAN single point with band energies, 2 runs (15 atoms, 36 k-points): 12 s (bands at 20 k-points) and 14 s (bands at 38 k-points) on 4 vCPUs (Intel Xeon).", "r²SCAN single point with band energies, 4 runs (15 atoms, 36 k-points): from 9 s (bands at 257 k-points) to 29 s (bands at 320 k-points) on 16 vCPUs, summing to 83 s.", "BoltzTraP2, band interpolation and Boltzmann transport (15 atoms, 3 bands, 508 irreducible k-points): 14 s on 4 vCPUs (AMD EPYC).", "Together these used 25 vCPU-minutes."]}}